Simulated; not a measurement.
{"formula": "Sr3MoO6", "space_group": "R-3", "property": "surface energy and band edges", "of": {"face": "(1 0 -1 1)", "terminations": ["SrO2, with Mo at 0.44 Å beneath it as cut", "O, with Sr at 0.16 Å beneath it as cut"]}, "method": {"name": "r²SCAN on a slab", "program": "dft"}, "notes": ["The cut breaks 12.9 Sr–O (2.46 to 2.58 Å) and 2.1 Mo–O (1.94 Å) bonds per nm², for the two new faces together.", "The slab's two sides differ, so its energy and stress are their means, and any pair of numbers is in the order of the terminations.", "The slab is bare and stoichiometric. A learned potential (PET-OMat) chose its cut.", "The remaining notes are on the crystal's structure and ground state.", "The gap in r²SCAN is typically 20 to 30% too narrow, by our tests."], "caution": "Some of these results are doubtful; see the notes after them.", "structure": {"cell": {"a": 9.817, "c": 11.451}, "sites": [["Sr", "18f", 0.0411, 0.2698, 0.2052], ["Mo", "3a", 0, 0, 0], ["Mo", "3b", 0, 0, 0.5], ["O", "18f", 0.0259, 0.1709, 0.9014], ["O", "18f", 0.0255, 0.1763, 0.4069]], "relaxed_in": "r²SCAN", "starting_structure": "a calculated one from the Alexandria database", "slab": {"atoms": 60, "thickness_A": 20.5, "surface_cell": {"a": 6.83, "b": 6.83, "gamma": 91.8}}}, "values": {"mean_surface_energy_J_per_m2": null, "ionisation_energy_eV": null, "electron_affinity_eV": null}, "ground_state": {"method": "r²SCAN", "program": "dft", "energy_above_hull_meV_per_atom": 27, "magnetic_order": "none"}, "notes_on_the_results": {"notes": ["As cut, the slab has an electric field inside, from a polar cut or from charge that passes between its sides, and it wasn't relaxed. Another termination of this face needn't have one. Such a field tilts a slab's levels, and makes its energy depend on its thickness. So its figures are unreliable, and none is given as a value.", "The remaining notes are on the crystal's structure and ground state.", "The crystal lies 27 meV per atom above another structure of this formula, one built by analogy with a form of Sr₃WO₆, in space group P1."], "on_the_method": {"known_error": "None applies, since it gives no value."}}, "run_times": {"this_property": ["The learned potential PET-OMat, first guess at the structure, which DFT may not use (20 atoms): 10 s on 4 vCPUs (AMD EPYC).", "The learned potential PET-OMat, screening and relaxations of candidate slabs, 4 runs (at most 128 atoms): from 2.2 min (1 face) to 10 min (14 faces) on 16 vCPUs (AMD EPYC), summing to 19 min.", "r²SCAN relaxation in a fixed cell, 6 runs (cell with vacuum): from 46 s (60 atoms, 6 k-points, 7 steps) to 2.4 min (160 atoms, 3 k-points, 8 steps) on 16 vCPUs, summing to 7.9 min.", "r²SCAN single point, 17 runs: from 14 s (40 atoms, 24 k-points) to 17 min (120 atoms, 32 k-points, cell with vacuum) on 16 vCPUs, summing to 40 min.", "r²SCAN single point, 4 runs (20 atoms): from 12 s (36 k-points) to 48 s (54 k-points) on 4 vCPUs (Intel Xeon), summing to 86 s.", "r²SCAN single point with band energies, 3 runs (cell with vacuum): from 3.1 min (100 atoms, 9 k-points, bands at 17 k-points) to 3.6 min (160 atoms, 3 k-points, bands at 11 k-points) on 16 vCPUs (Intel Xeon), summing to 10 min.", "r²SCAN single point with band energies, 2 runs (20 atoms, bands at 1 k-point): 8 s (3×3×3 k-mesh) and 25 s (32 k-points) on 4 vCPUs (Intel Xeon).", "HSE06 single point with band energies (20 atoms, 32 k-points, bands at 1 k-point): 23 s on 16 vCPUs (AMD EPYC).", "HSE06 single point, 3 runs (cell with vacuum): from 1.8 min (60 atoms, 4 k-points) to 5.0 min (100 atoms, 2 k-points) on 16 vCPUs (Intel Xeon), summing to 8.6 min.", "Together these used 23 vCPU-hours.", "These runs were for 5 cuts of its faces together."]}}